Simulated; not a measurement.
{"formula": "Ca2SeF2", "space_group": "I4/mmm", "property": "spin–orbit splittings at the band edges", "method": {"name": "r²SCAN with spin–orbit coupling", "program": "dft", "known_error": "In our tests on 11 semiconductors with no atom heavier than tellurium, r²SCAN's split-off energies were typically 5% under the measured ones (in Carrier and Wei, arXiv:cond-mat/0403409), while its gaps are usually too narrow, and its spin splittings have had only one test against measurement (Sakano et al., arXiv:1205.3005)."}, "notes": ["The bands, and so the gap, were made self-consistent with spin–orbit coupling, with no atom moved.", "The crystal has an inversion, which with time reversal keeps every level twofold, so no band's spins are split.", "Coordinates of k are in the reciprocal axes of the conventional cell.", "The remaining notes are on the crystal's structure and ground state.", "The gap in r²SCAN is typically 20 to 30% too narrow, by our tests."], "structure": {"cell": {"a": 3.787, "c": 12.185}, "sites": [["Ca", "4e", 0, 0, 0.3587], ["Se", "2a", 0, 0, 0], ["F", "4d", 0, 0.5, 0.25]], "relaxed_in": "r²SCAN", "starting_structure": "a calculated one from the Alexandria database"}, "values": {"r²SCAN_gap_without_the_coupling_eV": 3.24, "r²SCAN_gap_with_the_coupling_eV": 3.23, "valence_top_at": "near k = (0.48, 0, 0.02)", "conduction_bottom_at": "zone-boundary point k = (0, 0, 1)", "valence_spin_splitting_meV": 0, "valence_spin_splitting_coefficient_α_eV_Å": 0, "conduction_spin_splitting_meV": 0, "conduction_spin_splitting_coefficient_α_eV_Å": 0}, "ground_state": {"method": "r²SCAN", "program": "dft", "energy_above_hull_meV_per_atom": 66, "magnetic_order": "none"}, "notes_on_the_results": {"notes": ["Without the coupling, neither edge is a threefold level that lies clear of the other bands, so no split-off energy is given."]}, "run_times": {"this_property": ["r²SCAN+SOC single point with band energies (5 atoms, 100 k-points, with a search for the band edges over many further k-points): 7 s on 16 vCPUs (AMD EPYC)."]}}